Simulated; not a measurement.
{"formula": "Na2CuInF8", "space_group": "P-1", "property": "refractive index and optical absorption", "method": {"name": "r²SCAN by independent particles, moved to HSE06's gap, without excitons, local fields, phonons or spin–orbit coupling", "program": "our DFT code"}, "notes": ["The onsets share the error of HSE06's gap. In our one test on a compound with trivalent Cu, Ag or Au, the mixed-valent AgO, HSE06's gap was a few tenths of an eV narrower than the measured one, though it often overstates other metals' gaps between d levels.", "Coordinates of k are in the reciprocal axes of the conventional cell.", "The remaining notes are on the crystal's structure and ground state.", "In our tests on oxides and fluorides of Cu or Ag that is beyond divalent, the gap in r²SCAN was typically 45 to 65% narrower than HSE06's, which may itself be too wide."], "caution": "Some of these results are doubtful; see the notes after them.", "structure": {"cell": {"a": 4.186, "b": 5.286, "c": 6.977, "alpha": 84.48, "beta": 87.81, "gamma": 83.67}, "sites": [["Na", "2i", 0.4579, 0.5145, 0.7489], ["Cu", "1a", 0, 0, 0], ["In", "1b", 0, 0, 0.5], ["F", "2i", 0.0899, 0.2735, 0.2795], ["F", "2i", 0.1222, 0.1636, 0.7795], ["F", "2i", 0.3436, 0.7773, -0.0032], ["F", "2i", 0.415, 0.7696, 0.4667]], "relaxed_in": "r²SCAN", "starting_structure": "a calculated one from the Alexandria database"}, "values": {"refractive_index_at_long_wavelengths": 1.58, "electronic_permittivity": 2.48, "refractive_index_at_589_nm": 1.63, "refractive_index_at_589_nm_by_polarisation": {"at 45° from b": 1.42, "at 46° from b": 1.67, "at 42° from c": 1.77}, "birefringence_at_long_wavelengths": 0.273, "birefringence_at_589_nm": 0.351, "abbe_number": 12, "onset_of_direct_absorption_at_1_per_μm_eV": 3.15, "onset_above_band_gap_eV": 0.06, "onset_of_direct_absorption_at_10_per_μm_eV": 3.44, "direct_absorption_at_589_nm_per_μm": 0, "efficiency_of_an_ideal_solar_cell_0.5_μm_thick_by_direct_absorption_percent": 3.0}, "ground_state": {"method": "r²SCAN", "program": "our DFT code", "energy_above_hull_meV_per_atom": 78, "magnetic_order": "none"}, "repeats": [{"of": "an absorption spectrum", "report": ["Optical spectrum by independent particles, in VASP with r²SCAN, on the structure that r²SCAN relaxed in our DFT code, without excitons, local fields, phonons or spin–orbit coupling. It takes from our DFT code what the highest bands add to ε₁. VASP's own direct gap at our DFT code's k-point is 1.43 eV, against 1.48 in our DFT code. VASP's spectrum is moved to the first run's gaps in HSE06, which weren't repeated here.", "It gives: Kane energy of the transition across the least direct gap, 0.02 eV; photon energy at which absorption reaches 1 per μm, 3.15 eV; height of the onset of absorption above the band gap, 0.06 eV; absorption coefficient at 589 nm, 0.00 per μm; spread of the onset of absorption between polarisations, 0.06 eV; refractive index at 589 nm, 1.64; birefringence at 589 nm, 0.360; electronic permittivity by independent particles, 2.52; Abbe number, 11.8; long-wave birefringence by independent particles, 0.280; limiting solar efficiency of a film 500 nm thick, 3.0%."]}], "notes_on_the_results": {"notes": ["The shift to HSE06's gap, of 1.67 eV, is probably set by d or f levels. It would then be false for the other transitions, and this spectrum far from the real one.", "Every transition is moved up by 1.67 eV, which makes the least direct gap 3.15 eV, as in HSE06. The band gap in HSE06 is 3.09 eV, and without phonons nothing is absorbed between the two.", "The transition across r²SCAN's least direct gap, at a point near k = (0.29, 0.22, 0.14), is weak: its Kane energy 2|p|²/m is 0.02 eV, as a mean over polarisations. No transition at that point up to 3.0 eV higher has a mean Kane energy of 1 eV.", "The polarisations' onsets lie close together: their spread, from where one reaches 1 per μm to where all do, is 0.06 eV.", "Up to 10 eV, the mean ε₂, smoothed by 0.1 eV, has 6 peaks, of which the lowest in energy and the most prominent are 2.0 at 3.6 eV, 1.4 at 5.3 eV, 3.2 at 6.5 eV and 1.2 at 7.0 eV.", "Sunlight (AM1.5G) offers 1.4 mA/cm² above the band gap of 3.09 eV, of which a film 500 nm thick on a mirror, with no reflection at its front, absorbs 1.2 by direct transitions. With only the radiative loss of a perfect absorber with that gap, a film's efficiency would be 3.0%. That is as uncertain as the absorption near the edge.", "The shift exceeds the gap that it corrects, so the strength of the absorption near the edge is uncertain.", "If this gap lies between the filled and the empty d levels of Cu, HSE06 may overstate it, since in pyrite it sets such levels over 1 eV farther apart than GW does (Zhang and Jiang, 2021, Front. Chem. 9, 747972). The onsets would then be too high, and the index too low.", "In hindsight, the test on AgO probably shows no error of HSE06's."], "on_the_method": {"known_error": "In our test on pyrite, in which so large a shift was set by d levels, this method put the edge of absorption over 1 eV too high."}}, "run_times": {"this_property": ["Our DFT code, HSE06 single point with band energies (12 atoms, 105 k-points, bands at 11 k-points): 22 s on 16 vCPUs (Intel Xeon).", "Our DFT code, r²SCAN single point with independent-particle optics (12 atoms, 112 k-points, 88 bands, k·p interpolation between the k-points): 76 s on 4 vCPUs (Intel Xeon).", "Our DFT code, r²SCAN single point with independent-particle optics (12 atoms, 112 k-points, 1 k-point for the optics, 16 empty bands): 42 s on 4 vCPUs (Intel Xeon).", "Together these used 14 vCPU-minutes."]}}